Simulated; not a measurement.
{"formula": "La3Ru4Sn13", "space_group": "Pm-3n", "property": "shifts of the vibrations at Γ with pressure", "method": {"name": "harmonic modes at Γ, from force constants by perturbation theory in r²SCAN, in cells with 2% less and more volume, with the shape and atoms relaxed", "program": "The DFT code, with our own scripts for the modes and their slopes", "known_error": "In our only test on a metal, Sb, the slope was nearly twice the measured one, while in 14 insulators without moments, half of 62 measured slopes, all under 10 cm⁻¹ per GPa, were met within 0.4."}, "notes": ["A Grüneisen parameter is −d ln ν/d ln V, and a slope is that times the frequency over the bulk modulus, both at zero pressure and 0 K.", "Under 50 cm⁻¹ neither a Grüneisen parameter nor a slope counts as a value, since a small error in the forces can change them much.", "In our tests, two codes' Grüneisen parameters differed by up to 0.15 for lines above 170 cm⁻¹, and mostly by up to 0.4 for those from 90 to 150, and none under 90 was compared. For a line near 90 cm⁻¹ that pressure softens fast, they were −5.9 and −4.4.", "In our tests on 20 non-magnetic metals in r²SCAN, 1.5 times the k-points along each axis changed the highest line's Grüneisen parameter by 3% or less in 18, and by 10 and 14% in the other two.", "The k-points can move a metal's low modes far: in our tests a denser mesh raised one by half in one metal, and made a large imaginary one real in another.", "The values leave out spin–orbit coupling."], "caution": "Some of these results are doubtful; see the notes after them.", "values": {"highest_mode_slope_cm-1_per_GPa": 3.8, "highest_mode_gruneisen_parameter": 1.59, "least_gruneisen_parameter_of_modes_from_50_cm-1": 0.4, "modes": [{"frequency_cm-1": 30, "symmetry": "T1u", "allowed_in": "infrared", "gruneisen_parameter": null, "slope_cm-1_per_GPa": null, "kinetic_energy_and_motion": "Sn 99%"}, {"frequency_cm-1": 38, "symmetry": "Eg", "allowed_in": "Raman", "gruneisen_parameter": null, "slope_cm-1_per_GPa": null, "kinetic_energy_and_motion": "Sn 100%"}, {"frequency_cm-1": 41, "symmetry": "T2u", "allowed_in": "neither Raman nor infrared", "gruneisen_parameter": null, "slope_cm-1_per_GPa": null, "kinetic_energy_and_motion": "Sn 100%"}, {"frequency_cm-1": 54, "symmetry": "Eg", "allowed_in": "Raman", "gruneisen_parameter": 2.0, "slope_cm-1_per_GPa": 1.2, "kinetic_energy_and_motion": "Sn 89%"}, {"frequency_cm-1": 57, "symmetry": "T1g", "allowed_in": "neither Raman nor infrared", "gruneisen_parameter": 1.4, "slope_cm-1_per_GPa": 0.9, "kinetic_energy_and_motion": "Sn 84%"}, {"frequency_cm-1": 58, "symmetry": "T2g", "allowed_in": "Raman", "gruneisen_parameter": 1.9, "slope_cm-1_per_GPa": 1.2, "kinetic_energy_and_motion": "Sn 75%, Ru 24%"}, {"frequency_cm-1": 58, "symmetry": "T2u", "allowed_in": "neither Raman nor infrared", "gruneisen_parameter": 1.0, "slope_cm-1_per_GPa": 0.6, "kinetic_energy_and_motion": "Sn 94%"}, {"frequency_cm-1": 63, "symmetry": "T1u", "allowed_in": "infrared", "gruneisen_parameter": 1.5, "slope_cm-1_per_GPa": 1.0, "kinetic_energy_and_motion": "Sn 87%"}, {"frequency_cm-1": 65, "symmetry": "T2g", "allowed_in": "Raman", "gruneisen_parameter": 2.1, "slope_cm-1_per_GPa": 1.5, "kinetic_energy_and_motion": "Sn 65%, La 32%"}, {"frequency_cm-1": 66, "symmetry": "T1g", "allowed_in": "neither Raman nor infrared", "gruneisen_parameter": 1.9, "slope_cm-1_per_GPa": 1.4, "kinetic_energy_and_motion": "Sn 64%, La 33%"}, {"frequency_cm-1": 67, "symmetry": "A2g", "allowed_in": "neither Raman nor infrared", "gruneisen_parameter": 3.5, "slope_cm-1_per_GPa": 2.6, "kinetic_energy_and_motion": "La 87%"}, {"frequency_cm-1": 72, "symmetry": "T1u", "allowed_in": "infrared", "gruneisen_parameter": 2.3, "slope_cm-1_per_GPa": 1.8, "kinetic_energy_and_motion": "La 48%, Sn 47%"}, {"frequency_cm-1": 75, "symmetry": "Eg", "allowed_in": "Raman", "gruneisen_parameter": 2.7, "slope_cm-1_per_GPa": 2.2, "kinetic_energy_and_motion": "La 84%, Sn 16%"}, {"frequency_cm-1": 76, "symmetry": "T2u", "allowed_in": "neither Raman nor infrared", "gruneisen_parameter": 2.1, "slope_cm-1_per_GPa": 1.8, "kinetic_energy_and_motion": "Sn 62%, La 33%"}, {"frequency_cm-1": 81, "symmetry": "A2g", "allowed_in": "neither Raman nor infrared", "gruneisen_parameter": 0.8, "slope_cm-1_per_GPa": 0.7, "kinetic_energy_and_motion": "Sn 99%"}, {"frequency_cm-1": 83, "symmetry": "T2g", "allowed_in": "Raman", "gruneisen_parameter": 1.9, "slope_cm-1_per_GPa": 1.8, "kinetic_energy_and_motion": "Sn 54%, La 27%, Ru 19%"}, {"frequency_cm-1": 90, "symmetry": "Eu", "allowed_in": "neither Raman nor infrared", "gruneisen_parameter": 0.7, "slope_cm-1_per_GPa": 0.7, "kinetic_energy_and_motion": "Sn 53%, Ru 47%"}, {"frequency_cm-1": 94, "symmetry": "A1g", "allowed_in": "Raman", "gruneisen_parameter": 1.6, "slope_cm-1_per_GPa": 1.7, "kinetic_energy_and_motion": "Sn 100%"}, {"frequency_cm-1": 94, "symmetry": "T1g", "allowed_in": "neither Raman nor infrared", "gruneisen_parameter": 0.8, "slope_cm-1_per_GPa": 0.8, "kinetic_energy_and_motion": "Sn 62%, Ru 32%"}, {"frequency_cm-1": 94, "symmetry": "T1u", "allowed_in": "infrared", "gruneisen_parameter": 1.9, "slope_cm-1_per_GPa": 2.0, "kinetic_energy_and_motion": "Sn 75%, La 24%"}, {"frequency_cm-1": 97, "symmetry": "T2u", "allowed_in": "neither Raman nor infrared", "gruneisen_parameter": 1.8, "slope_cm-1_per_GPa": 1.9, "kinetic_energy_and_motion": "Sn 99%"}, {"frequency_cm-1": 100, "symmetry": "A2u", "allowed_in": "neither Raman nor infrared", "gruneisen_parameter": 0.4, "slope_cm-1_per_GPa": 0.5, "kinetic_energy_and_motion": "Sn 66%, Ru 34%"}, {"frequency_cm-1": 108, "symmetry": "T2u", "allowed_in": "neither Raman nor infrared", "gruneisen_parameter": 1.7, "slope_cm-1_per_GPa": 2.0, "kinetic_energy_and_motion": "La 45%, Sn 42%"}, {"frequency_cm-1": 112, "symmetry": "T1u", "allowed_in": "infrared", "gruneisen_parameter": 1.8, "slope_cm-1_per_GPa": 2.3, "kinetic_energy_and_motion": "La 47%, Sn 37%, Ru 16%"}, {"frequency_cm-1": 118, "symmetry": "T1g", "allowed_in": "neither Raman nor infrared", "gruneisen_parameter": 1.5, "slope_cm-1_per_GPa": 1.9, "kinetic_energy_and_motion": "Sn 65%, La 34%"}, {"frequency_cm-1": 121, "symmetry": "T1u", "allowed_in": "infrared", "gruneisen_parameter": 1.7, "slope_cm-1_per_GPa": 2.2, "kinetic_energy_and_motion": "Sn 59%, La 29%"}, {"frequency_cm-1": 121, "symmetry": "T2g", "allowed_in": "Raman", "gruneisen_parameter": 1.6, "slope_cm-1_per_GPa": 2.1, "kinetic_energy_and_motion": "Sn 65%, La 32%"}, {"frequency_cm-1": 130, "symmetry": "Eg", "allowed_in": "Raman", "gruneisen_parameter": 2.1, "slope_cm-1_per_GPa": 3.0, "kinetic_energy_and_motion": "Sn 77%, Ru 22%"}, {"frequency_cm-1": 131, "symmetry": "A2g", "allowed_in": "neither Raman nor infrared", "gruneisen_parameter": 2.1, "slope_cm-1_per_GPa": 3.0, "kinetic_energy_and_motion": "Sn 82%"}, {"frequency_cm-1": 135, "symmetry": "T1u", "allowed_in": "infrared", "gruneisen_parameter": 2.0, "slope_cm-1_per_GPa": 3.0, "kinetic_energy_and_motion": "Sn 69%, La 22%"}, {"frequency_cm-1": 138, "symmetry": "T1g", "allowed_in": "neither Raman nor infrared", "gruneisen_parameter": 1.6, "slope_cm-1_per_GPa": 2.4, "kinetic_energy_and_motion": "Sn 53%, Ru 31%, La 16%"}, {"frequency_cm-1": 140, "symmetry": "T2u", "allowed_in": "neither Raman nor infrared", "gruneisen_parameter": 2.0, "slope_cm-1_per_GPa": 3.0, "kinetic_energy_and_motion": "Sn 89%"}, {"frequency_cm-1": 141, "symmetry": "Eg", "allowed_in": "Raman", "gruneisen_parameter": 1.9, "slope_cm-1_per_GPa": 2.9, "kinetic_energy_and_motion": "Sn 92%"}, {"frequency_cm-1": 145, "symmetry": "T2u", "allowed_in": "neither Raman nor infrared", "gruneisen_parameter": 1.6, "slope_cm-1_per_GPa": 2.6, "kinetic_energy_and_motion": "Sn 72%, Ru 22%"}, {"frequency_cm-1": 148, "symmetry": "A1g", "allowed_in": "Raman", "gruneisen_parameter": 1.9, "slope_cm-1_per_GPa": 3.1, "kinetic_energy_and_motion": "Sn 100%"}, {"frequency_cm-1": 149, "symmetry": "Eu", "allowed_in": "neither Raman nor infrared", "gruneisen_parameter": 1.8, "slope_cm-1_per_GPa": 3.0, "kinetic_energy_and_motion": "Sn 100%"}, {"frequency_cm-1": 176, "symmetry": "T2g", "allowed_in": "Raman", "gruneisen_parameter": 1.63, "slope_cm-1_per_GPa": 3.1, "kinetic_energy_and_motion": "Sn 90%"}, {"frequency_cm-1": 181, "symmetry": "Eg", "allowed_in": "Raman", "gruneisen_parameter": 2.1, "slope_cm-1_per_GPa": 4.1, "kinetic_energy_and_motion": "Ru 73%, Sn 27%"}, {"frequency_cm-1": 183, "symmetry": "A1u", "allowed_in": "neither Raman nor infrared", "gruneisen_parameter": 1.51, "slope_cm-1_per_GPa": 3.0, "kinetic_energy_and_motion": "Sn 100%"}, {"frequency_cm-1": 190, "symmetry": "T1g", "allowed_in": "neither Raman nor infrared", "gruneisen_parameter": 2.13, "slope_cm-1_per_GPa": 4.4, "kinetic_energy_and_motion": "Ru 61%, Sn 37%"}, {"frequency_cm-1": 191, "symmetry": "T2u", "allowed_in": "neither Raman nor infrared", "gruneisen_parameter": 2.12, "slope_cm-1_per_GPa": 4.4, "kinetic_energy_and_motion": "Ru 60%, Sn 40%"}, {"frequency_cm-1": 192, "symmetry": "T1u", "allowed_in": "infrared", "gruneisen_parameter": 1.85, "slope_cm-1_per_GPa": 3.9, "kinetic_energy_and_motion": "Ru 82%, Sn 18%"}, {"frequency_cm-1": 206, "symmetry": "T2g", "allowed_in": "Raman", "gruneisen_parameter": 2.06, "slope_cm-1_per_GPa": 4.6, "kinetic_energy_and_motion": "Ru 50%, Sn 50%"}, {"frequency_cm-1": 211, "symmetry": "Eu", "allowed_in": "neither Raman nor infrared", "gruneisen_parameter": 2.01, "slope_cm-1_per_GPa": 4.7, "kinetic_energy_and_motion": "Ru 53%, Sn 47%"}, {"frequency_cm-1": 212, "symmetry": "T1u", "allowed_in": "infrared", "gruneisen_parameter": 2.01, "slope_cm-1_per_GPa": 4.7, "kinetic_energy_and_motion": "Ru 57%, Sn 42%"}, {"frequency_cm-1": 216, "symmetry": "A2u", "allowed_in": "neither Raman nor infrared", "gruneisen_parameter": 1.99, "slope_cm-1_per_GPa": 4.7, "kinetic_energy_and_motion": "Ru 66%, Sn 34%"}, {"frequency_cm-1": 217, "symmetry": "T1g", "allowed_in": "neither Raman nor infrared", "gruneisen_parameter": 1.95, "slope_cm-1_per_GPa": 4.6, "kinetic_energy_and_motion": "Ru 65%, Sn 35%"}, {"frequency_cm-1": 219, "symmetry": "A2g", "allowed_in": "neither Raman nor infrared", "gruneisen_parameter": 1.59, "slope_cm-1_per_GPa": 3.8, "kinetic_energy_and_motion": "Ru 94%"}], "bulk_modulus_GPa": 92}, "structure": {"cell": {"a": 9.832}, "sites": [["La", "6c", 0.25, 0, 0.5], ["Ru", "8e", 0.25, 0.25, 0.25], ["Sn", "2a", 0, 0, 0], ["Sn", "24k", 0, 0.1546, 0.2987]], "relaxed_in": "r²SCAN", "starting_structure": "a calculated one from the Materials Project"}, "ground_state": {"method": "r²SCAN", "program": "dft", "energy_above_hull_meV_per_atom": 0, "magnetic_order": "none"}, "notes_on_the_results": {"notes": ["If it's really a metal, free electrons largely hide the infrared lines.", "Its harmonic spectrum, by frozen waves, has a mode of 29i cm⁻¹ at M, so the crystal may distort at 0 K, and all of this is for the undistorted structure."]}, "run_times": {"this_property": ["r²SCAN relaxation in a fixed cell, 3 runs (40 atoms, 5×5×5 k-mesh): from 24 s (4 steps) to 47 s (3 steps) on 16 vCPUs, summing to 1.9 min.", "r²SCAN DFPT Γ-point phonons with their ground state, 3 runs (40 atoms, 5×5×5 k-mesh): 2.2 to 3.6 h each on 32 vCPUs (Intel Xeon), summing to 9.1 h.", "Together these used 291 vCPU-hours."]}}